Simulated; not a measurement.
{"formula": "LaAgO2", "space_group": "R-3m", "property": "relaxed structure and formation energy", "method": {"name": "r²SCAN", "program": "dft", "known_error": "On oxides and halides in our tests, it missed measured formation enthalpies by 0.07 eV per atom and volumes by 1% on average. Its competing phases and elements may have used any of our builds. Put on one zero, their energies agreed within 0.13 meV per atom in nine of ten, but about one magnetic run in fifty ended in another state."}, "notes": ["A learned potential took the relaxation's first steps, and DFT finished it. No distortion of lower symmetry was looked for, except any that an order of spins or orbitals brings, so the crystal may be unstable against one.", "The hull is built from a list of measured and predicted phases of these elements, in the same method. Most of those were relaxed by a learned potential and then loosely by DFT, which in a few left the potential's cell as it was.", "In our tests the cohesive energies of 22 transition metals missed by 0.4 eV per atom on average, and a compound carries its elements' errors in proportion.", "The formation energy is relative to fcc Ag, double hcp La and O₂ molecules.", "The relaxed crystal is itself among the listed phases, one from the Materials Project.", "r²SCAN puts Cu's and Ag's filled d levels too high, so such a compound's gap is typically 0.8 to 1.5 eV too narrow, and can close."], "structure": {"cell": {"a": 3.82, "c": 18.46}, "sites": [["Ag", "3a", 0, 0, 0], ["La", "3b", 0, 0, 0.5], ["O", "6c", 0, 0, 0.1105]], "relaxed_in": "r²SCAN", "before_relaxation": {"source": "a calculated one from the Materials Project", "space_group": "R-3m", "cell": {"a": 3.815, "c": 18.427}, "sites": [["Ag", "3a", 0, 0, 0], ["La", "3b", 0, 0, 0.5], ["O", "6c", 0, 0, 0.1105]]}}, "values": {"formation_energy_eV_per_atom": -2.368, "energy_above_hull_meV_per_atom": 23, "cohesive_energy_eV_per_atom": 5.49, "band_gap_eV": 3.31, "gap_is_direct": false, "least_direct_gap_eV": 3.46, "density_g_per_cm3": 5.95, "volume_Å3_per_atom": 19.44, "magnetic_order": "none", "dimensions_of_bonding": 3, "is_polar": false, "nearest_neighbours_Å": {"Ag–O": 2.04, "La–O": 2.44}, "neighbours": {"Ag": "2 O at 2.04 Å (180° apart)", "La": "6 O at 2.44 Å", "O": "1 Ag at 2.04 Å and 3 La at 2.44 Å"}, "shortest_distances_of_other_pairs_Å": {"Ag–La": 3.79, "Ag–Ag": 3.82, "La–La": 3.82}, "lowest_mixture_of_other_formulas": [{"formula": "La2AgO4", "space_group": "I4/mmm", "share_of_atoms": 0.875, "formation_energy_eV_per_atom": -2.733, "structure_is_by_analogy": true}, {"formula": "Ag", "share_of_atoms": 0.125}], "energy_above_that_mixture_meV_per_atom": 23}, "notes_on_the_results": {"notes": ["Through its 6 O, La shares edges with 6 La. That count leaves out Ag.", "Another structure of this formula, one from the Materials Project in space group P6_3/mmc, is level with the crystal, and has nearly the same volume.", "No moments survive from a start with parallel spins.", "The band gap is indirect, from a point near k = (0.35, 0.29, 0.5) to Γ. The least direct gap lies at the zone-boundary point k = (0.5, 0, 0.5). Here k is in the reciprocal axes of the conventional cell."]}, "run_times": {"relaxation_and_ground_state": ["r²SCAN single point, 2 runs (4 atoms): 4 s (108 k-points, spin-polarised) and 7 s (500 k-points) on 4 vCPUs (Intel Xeon 6975P-C).", "r²SCAN relaxation (4 atoms, 108 k-points, 5 steps): 6 s on 4 vCPUs (Intel Xeon Platinum 8488C).", "r²SCAN single point with band energies, 3 runs (4 atoms, 108 k-points): from 3 s (bands at 16 k-points) to 11 s (bands at 99 k-points) on 4 vCPUs, summing to 17 s.", "Together these used 2.3 vCPU-minutes."]}}